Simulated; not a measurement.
{"material": "amorphous Ta₀.₉Ge₀.₁O₂.₄₅ on Si", "family": "amorphous insulators on silicon, germanium and other cubic channels", "design": {"channel": "Si", "host": "Ta", "guest": "Ge", "share": 0.1, "nitrogen": 0}, "what": "one cell of amorphous Ta₀.₉Ge₀.₁O₂.₄₅", "formula": "Ta26Ge3O71", "method": "Quenched from the melt with the learned potential PET-MAD, which also gave the vibrations, and relaxed with its cell in r²SCAN (our DFT code). The gap with vibrations is from one snapshot, so its difference from the gap at rest is noisy. A gap is at Γ. It passes over one filled level for every 20 anions, and up to as many empty ones that are spread over fewer than ten atoms. The optical permittivity is from r²SCAN in VASP.", "check_against_measurements": {"summary": "This method failed its check, against internal photoemission from one group on 12 channels and photoemission from seven groups on silicon. Between channels, a change in the insulator's conduction edge over the channel's valence edge was 0.68 eV off (root mean square), where 0.5 was allowed and predicting no change gives 0.70. A change of insulator was 0.69 eV off for electrons, against 0.64, and 0.87 for holes, against 0.92. Without silica, both were about twice as far off as predicting no change. Against internal photoemission, the conduction edges of insulators other than silica lay 0.5 eV too low on silicon, on average, and 0.5 eV too high on germanium. Barriers for holes were 0.7 eV too high on average, and Al₂O₃'s and HfO₂'s on silicon 0.9 to 2.3 eV too high. Nine of the alloy channels weren't compared, SiGe among them. The channel's gap, which the barrier for electrons subtracts, is unchecked, as are the density, the permittivity and the bonds.", "properties": {}}, "caveats": ["By our own rule, a cell is partly crystallised if its cations' strongest Bragg peak is over half a perfect crystal's. Glassy ones have 0.15 to 0.4 of it, and some lie between.", "The hybrid's gaps of these glasses can miss those of real films by about 2 eV either way. Silica's is 9.9 eV against a measured 8.9 (Afanas'ev and Stesmans, 2000)."], "quench_ps": 14.4, "partly_crystallised": false, "density_g_cm3": 6.064, "optical_permittivity_zz": 3.473, "gap_ev": {"r2scan": 4.091, "hse06": 5.159, "dielectric_dependent_pbe0": 6.283, "dielectric_dependent_pbe0_with_vibrations": 6.144}, "cations": {"Ge": {"anions_around": 4.0, "median_bond_angstrom": 1.75}, "Ta": {"anions_around": 5.462, "median_bond_angstrom": 1.955}}, "largest_force_left_ev_angstrom": 0.012, "structure_from_learned_potential": {"lattice_angstrom": [[11.928, 0.0, 0.0], [0.0, 11.928, 0.0], [0.0, 0.0, 11.928]], "sites_fractional": [["O", 0.5883, 0.3642, 0.7966], ["Ta", 0.0549, 0.1906, 0.3023], ["Ta", 0.0533, 0.4156, 0.4913], ["Ta", 0.579, 0.4163, 0.3153], ["O", 0.559, 0.6914, 0.5944], ["O", 0.1486, 0.8169, 0.5701], ["O", 0.1899, 0.4112, 0.4017], ["Ta", 0.2214, 0.817, 0.7282], ["Ta", 0.5971, 0.6984, 0.9315], ["O", 0.2907, 0.7562, 0.1318], ["O", 0.199, 0.9329, 0.0229], ["O", 0.1784, 0.7089, 0.3521], ["Ta", 0.2269, 0.2858, 0.6945], ["Ta", 0.0007, 0.5658, 0.037], ["O", 0.4614, 0.479, 0.6432], ["O", 0.0838, 0.109, 0.9949], ["O", 0.4016, 0.9889, 0.9102], ["O", 0.2635, 0.2683, 0.0078], ["Ta", 0.6517, 0.238, 0.702], ["O", 0.3052, 0.3941, 0.772], ["Ta", 0.461, 0.4489, 0.8095], ["Ge", 0.8175, 0.2118, 0.0704], ["O", 0.6281, 0.2791, 0.3625], ["O", 0.8079, 0.0855, 0.0064], ["O", 0.8047, 0.9422, 0.1911], ["O", 0.9789, 0.675, 0.9241], ["O", 0.6189, 0.9786, 0.0341], ["O", 0.6383, 0.7682, 0.7999], ["O", 0.8827, 0.5475, 0.14], ["Ta", 0.5602, 0.1277, 0.3963], ["O", 0.4817, 0.774, 0.9971], ["O", 0.8158, 0.9119, 0.8705], ["Ta", 0.9171, 0.3564, 0.8462], ["O", 0.7974, 0.2748, 0.7968], ["O", 0.0829, 0.441, 0.0001], ["O", 0.0867, 0.2683, 0.1647], ["O", 0.5302, 0.965, 0.698], ["Ta", 0.0599, 0.9708, 0.0851], ["O", 0.2699, 0.6798, 0.6668], ["O", 0.7189, 0.569, 0.7348], ["O", 0.0933, 0.6417, 0.1374], ["O", 0.5964, 0.5399, 0.419], ["Ta", 0.7993, 0.4876, 0.6212], ["O", 0.4048, 0.9574, 0.1298], ["O", 0.5026, 0.3999, 0.1779], ["O", 0.996, 0.3135, 0.3775], ["Ta", 0.4094, 0.0482, 0.7716], ["O", 0.4158, 0.1787, 0.3868], ["O", 0.9038, 0.4607, 0.4998], ["Ge", 0.519, 0.0437, 0.1179], ["O", 0.5838, 0.0747, 0.2453], ["O", 0.9561, 0.0863, 0.3889], ["O", 0.7058, 0.3619, 0.6054], ["O", 0.5152, 0.17, 0.7692], ["O", 0.7184, 0.7734, 0.0159], ["O", 0.0717, 0.8578, 0.7873], ["O", 0.3005, 0.2847, 0.5608], ["O", 0.8641, 0.4743, 0.9468], ["O", 0.1922, 0.1792, 0.3667], ["Ta", 0.7686, 0.9266, 0.0273], ["O", 0.8648, 0.7451, 0.7268], ["O", 0.7263, 0.0957, 0.6958], ["O", 0.2825, 0.793, 0.8745], ["O", 0.2785, 0.1503, 0.7535], ["O", 0.312, 0.938, 0.6946], ["Ta", 0.1072, 0.2627, 0.006], ["Ta", 0.6407, 0.9993, 0.5957], ["Ta", 0.4013, 0.3097, 0.0862], ["O", 0.9307, 0.2763, 0.0028], ["O", 0.4818, 0.1781, 0.0667], ["Ta", 0.484, 0.5759, 0.5248], ["O", 0.3557, 0.6428, 0.4681], ["O", 0.1028, 0.5665, 0.5334], ["Ta", 0.9352, 0.8094, 0.8466], ["O", 0.9982, 0.0712, 0.1923], ["Ta", 0.3096, 0.3071, 0.3842], ["O", 0.0953, 0.8714, 0.2079], ["O", 0.8159, 0.1943, 0.2189], ["Ta", 0.7505, 0.4738, 0.0805], ["O", 0.723, 0.8667, 0.5899], ["O", 0.4291, 0.4053, 0.9633], ["Ta", 0.3392, 0.8573, 0.0164], ["O", 0.9213, 0.4565, 0.7237], ["O", 0.4302, 0.4134, 0.3993], ["O", 0.9503, 0.8825, 0.0173], ["O", 0.3157, 0.3106, 0.2235], ["O", 0.7758, 0.6273, 0.544], ["O", 0.646, 0.5617, 0.0118], ["Ta", 0.2023, 0.6844, 0.5095], ["O", 0.7303, 0.0593, 0.4169], ["O", 0.719, 0.3199, 0.0524], ["O", 0.5925, 0.1739, 0.56], ["Ta", 0.8311, 0.0578, 0.2987], ["Ta", 0.7114, 0.7182, 0.6588], ["Ge", 0.1682, 0.7453, 0.2122], ["O", 0.4964, 0.5937, 0.8491], ["O", 0.0687, 0.2913, 0.8363], ["O", 0.5363, 0.989, 0.4713], ["O", 0.7047, 0.4707, 0.2311], ["O", 0.0881, 0.3254, 0.6136]]}, "structure_after_r2scan": {"lattice_angstrom": [[11.81, -0.244, 0.248], [-0.244, 12.474, -0.268], [0.248, -0.268, 11.278]], "sites_fractional": [["O", 0.5897, 0.3674, 0.7864], ["Ta", 0.048, 0.1889, 0.3239], ["Ta", 0.0414, 0.4248, 0.5296], ["Ta", 0.6018, 0.3769, 0.3228], ["O", 0.5757, 0.6737, 0.5612], ["O", 0.1646, 0.8101, 0.5554], ["O", 0.1865, 0.4177, 0.4363], ["Ta", 0.2311, 0.8361, 0.7164], ["Ta", 0.6025, 0.7104, 0.9372], ["O", 0.281, 0.754, 0.1304], ["O", 0.1935, 0.9355, 0.0575], ["O", 0.1757, 0.6763, 0.3457], ["Ta", 0.2299, 0.2835, 0.732], ["Ta", 0.9996, 0.5678, 0.9943], ["O", 0.4494, 0.4912, 0.6596], ["O", 0.0499, 0.0861, 0.0237], ["O", 0.3967, 0.9917, 0.9277], ["O", 0.2415, 0.2514, 0.0244], ["Ta", 0.6713, 0.2393, 0.7121], ["O", 0.3068, 0.3952, 0.805], ["Ta", 0.4663, 0.4478, 0.8264], ["Ge", 0.8017, 0.2347, 0.0205], ["O", 0.6582, 0.2471, 0.3666], ["O", 0.8016, 0.1079, 0.9571], ["O", 0.8017, 0.9987, 0.1739], ["O", 0.9756, 0.6955, 0.9225], ["O", 0.6153, 0.0005, 0.0264], ["O", 0.6398, 0.7468, 0.7869], ["O", 0.8914, 0.5417, 0.1222], ["Ta", 0.5357, 0.1289, 0.433], ["O", 0.4768, 0.7841, 0.9898], ["O", 0.8217, 0.9256, 0.8415], ["Ta", 0.9564, 0.3672, 0.8099], ["O", 0.823, 0.2776, 0.7906], ["O", 0.0724, 0.463, 0.8984], ["O", 0.0514, 0.2639, 0.1855], ["O", 0.5454, 0.9672, 0.7186], ["Ta", 0.0524, 0.9461, 0.1237], ["O", 0.2907, 0.7026, 0.664], ["O", 0.7202, 0.5612, 0.6962], ["O", 0.1103, 0.6051, 0.1062], ["O", 0.6399, 0.4815, 0.4623], ["Ta", 0.7824, 0.4823, 0.5657], ["O", 0.4069, 0.945, 0.1534], ["O", 0.5193, 0.3329, 0.194], ["O", 0.0123, 0.2855, 0.4553], ["Ta", 0.4288, 0.0571, 0.7902], ["O", 0.4138, 0.2005, 0.3851], ["O", 0.9129, 0.4671, 0.4537], ["Ge", 0.5086, 0.0435, 0.126], ["O", 0.5823, 0.0787, 0.2563], ["O", 0.8947, 0.1321, 0.3601], ["O", 0.7307, 0.3376, 0.5957], ["O", 0.5489, 0.1638, 0.8116], ["O", 0.7134, 0.8089, 0.0085], ["O", 0.075, 0.8709, 0.7757], ["O", 0.2892, 0.292, 0.5776], ["O", 0.8645, 0.4788, 0.9124], ["O", 0.1982, 0.1966, 0.3727], ["Ta", 0.7683, 0.9589, 0.0037], ["O", 0.8692, 0.7446, 0.7173], ["O", 0.7322, 0.0986, 0.6718], ["O", 0.2708, 0.81, 0.8763], ["O", 0.3105, 0.1637, 0.7712], ["O", 0.3229, 0.9566, 0.6957], ["Ta", 0.085, 0.226, 0.0156], ["Ta", 0.6494, 0.9867, 0.5907], ["Ta", 0.3873, 0.295, 0.0981], ["O", 0.9372, 0.2994, 0.991], ["O", 0.4448, 0.1578, 0.08], ["Ta", 0.4895, 0.5514, 0.5201], ["O", 0.3625, 0.6136, 0.462], ["O", 0.1046, 0.5732, 0.5658], ["Ta", 0.9368, 0.8228, 0.8396], ["O", 0.0629, 0.0416, 0.256], ["Ta", 0.3007, 0.318, 0.4024], ["O", 0.0574, 0.813, 0.1995], ["O", 0.7884, 0.2206, 0.1745], ["Ta", 0.7552, 0.4811, 0.0608], ["O", 0.7227, 0.8587, 0.5774], ["O", 0.4361, 0.3912, 0.9843], ["Ta", 0.337, 0.8585, 0.0238], ["O", 0.9163, 0.4481, 0.6722], ["O", 0.4512, 0.4162, 0.4057], ["O", 0.9343, 0.897, 0.015], ["O", 0.3039, 0.3453, 0.2334], ["O", 0.7993, 0.6352, 0.5076], ["O", 0.6696, 0.5917, 0.0214], ["Ta", 0.2136, 0.6716, 0.5106], ["O", 0.6982, 0.0569, 0.4369], ["O", 0.7083, 0.3383, 0.0064], ["O", 0.5623, 0.196, 0.5829], ["Ta", 0.7612, 0.11, 0.284], ["Ta", 0.7271, 0.7104, 0.631], ["Ge", 0.1555, 0.711, 0.2027], ["O", 0.5027, 0.5835, 0.8814], ["O", 0.0868, 0.2505, 0.8421], ["O", 0.5058, 0.9954, 0.4981], ["O", 0.7024, 0.4565, 0.2232], ["O", 0.0864, 0.3541, 0.6753]]}, "run_times": ["r²SCAN and HSE06 on the channel's crystal in our DFT code (8 atoms): 26 s on 16 vCPUs (Intel Xeon).", "melt, quench and vibrations of the glass with PET-MAD, 6 runs (100 atoms): 2,168 to 2,248 s each on 4 vCPUs (AMD EPYC).", "r²SCAN relaxation of the glass in our DFT code, 6 runs (100 atoms): 132 to 803 s each on 16 vCPUs (AMD EPYC, Intel Xeon).", "levels of the glass in our DFT code, once with HSE06 and twice with dielectric-dependent PBE0, 6 runs (100 atoms): 270 to 568 s each on 16 vCPUs (AMD EPYC, Intel Xeon).", "melt and quench of the insulator on the channel with PET-MAD, 10 runs (211 atoms): 641 to 1,062 s each on 16 vCPUs (AMD EPYC, Intel Xeon).", "r²SCAN relaxation of the stack in our DFT code, 10 runs (211 atoms): 128 to 222 s each on 16 vCPUs (AMD EPYC, Intel Xeon)."]}